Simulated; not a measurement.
{"formula": "Ba6In2N", "space_group": "Fm-3m", "property": "plasma frequency and Fermi velocity", "method": {"name": "r²SCAN", "program": "The DFT code and BoltzTraP2 26.3.1", "known_error": "In our tests on 28 metals, its plasma frequencies missed the measured ones by 13% in the median and were mostly too high, most of all in the magnets Fe and FeSn, at 1.7 and 2.6 times the measured."}, "notes": ["BoltzTraP2 interpolated the bands from 145 irreducible k-points. The sums over the Fermi surface are at 300 K, without spin–orbit coupling. The plasma frequency is Drude's, unscreened. All electrons are taken to have one mean free path λ, which isn't calculated. Correlations that make electrons heavier are left out.", "These are the figures of the magnetic order that is given, and can change much with that order.", "The remaining notes are on the crystal's structure and ground state.", "r²SCAN can give a metal moments that are too large, or that the real one lacks, and can choose the wrong order."], "values": {"plasma_frequency_eV": 2.06, "rms_fermi_velocity_1e5_m_per_s": 3.29, "resistivity_times_mean_free_path_1e-16_ohm_m2": 41.5, "spin_polarisation_of_current_percent": -54}, "structure": {"cell": {"a": 11.319}, "sites": [["Ba", "24e", 0.2379, 0, 0], ["In", "8c", 0.25, 0.25, 0.25], ["N", "4a", 0, 0, 0]], "relaxed_in": "r²SCAN", "starting_structure": "a calculated one from the Alexandria database"}, "ground_state": {"method": "r²SCAN", "program": "dft", "energy_above_hull_meV_per_atom": 1, "magnetic_order": "ferromagnetic"}, "notes_on_the_results": {"notes": ["The mean plasma frequency is 0.99 eV for the majority spin and 1.81 eV for the minority spin, which add in squares. In these sums the two spins have 0.11 and 0.49 states per eV and atom, with root-mean-square velocities of 3.69 and 3.20 × 10⁵ m/s. With one relaxation time, the current's spin polarisation is 54%, in favour of the minority spin."]}, "run_times": {"this_property": ["r²SCAN single point with band energies (9 atoms, 6×6×6 k-mesh, bands at 16 k-points, spin-polarised): 41 s on 4 vCPUs (AMD EPYC).", "r²SCAN single point with band energies, 6 runs (9 atoms, 6×6×6 k-mesh, spin-polarised): from 14 s (bands at 29 k-points) to 40 s (bands at 320 k-points) on 16 vCPUs (AMD EPYC), summing to 2.8 min.", "BoltzTraP2, band interpolation and Boltzmann transport, 4 runs (9 atoms): from 4 s (14 bands, 16 irreducible k-points) to 5 s (15 bands, 145 irreducible k-points) on 4 vCPUs (Intel Xeon), summing to 19 s.", "Together these used 48 vCPU-minutes."]}}